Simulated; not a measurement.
{"formula": "K3Co2H9", "space_group": "P6_3/mmc", "property": "spin–orbit splittings at the band edges", "method": {"name": "r²SCAN with spin–orbit coupling", "program": "dft", "known_error": "In our tests on 11 semiconductors with no atom heavier than tellurium, r²SCAN's split-off energies were typically 5% under the measured ones (in Carrier and Wei, arXiv:cond-mat/0403409), while its gaps are usually too narrow, and its spin splittings have had only one test against measurement (Sakano et al., arXiv:1205.3005)."}, "notes": ["The bands, and so the gap, were made self-consistent with spin–orbit coupling, with no atom moved.", "The crystal has an inversion, which with time reversal keeps every level twofold, so no band's spins are split.", "The remaining notes are on the crystal's structure and ground state.", "The gap in r²SCAN is typically 20 to 30% too narrow, by our tests."], "structure": {"cell": {"a": 5.561, "c": 13.65}, "sites": [["K", "2b", 0, 0, 0.25], ["K", "4f", "1/3", "2/3", 0.0829], ["Co", "4f", "1/3", "2/3", 0.669], ["H", "6h", 0.5354, 0.0708, 0.25], ["H", "12k", 0.2116, 0.4232, 0.6009]], "relaxed_in": "r²SCAN", "starting_structure": "a calculated one from the Alexandria database"}, "values": {"r²SCAN_gap_without_the_coupling_eV": 1.84, "r²SCAN_gap_with_the_coupling_eV": 1.84, "valence_top_at": "Γ", "conduction_bottom_at": "M", "valence_spin_splitting_meV": 0, "valence_spin_splitting_coefficient_α_eV_Å": 0, "conduction_spin_splitting_meV": 0, "conduction_spin_splitting_coefficient_α_eV_Å": 0}, "ground_state": {"method": "r²SCAN", "program": "dft", "energy_above_hull_meV_per_atom": 0, "magnetic_order": "none"}, "notes_on_the_results": {"notes": ["Without the coupling, neither edge is a threefold level that lies clear of the other bands, so no split-off energy is given."]}, "run_times": {"this_property": ["r²SCAN+SOC single point with band energies (28 atoms, 32 k-points, with a search for the band edges over many further k-points): 43 s on 16 vCPUs (Intel Xeon)."]}}